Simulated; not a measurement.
{"formula": "HfTiN2", "space_group": "I4_1/amd", "property": "phonon-limited electrical resistivity", "method": {"name": "Harmonic phonons and their coupling to the electrons by linear response in r²SCAN, without spin–orbit coupling, and then the Boltzmann equation, whose result our own script scales to the converged plasma energy", "program": "dft", "known_error": "In our tests it gave 0.35 to 1.6 times the measured resistivities of 37 compounds, and typically 0.85 times."}, "notes": ["Hf and Ti are ordered here on sites with like surroundings, over which a real sample may mix them at random. The resistivity is the ordered model's. Scattering by disorder is left out, and can far outweigh the phonons', so the disordered alloy's may be many times higher.", "The mesh of phonons stands for a supercell 12 Å wide. The electrons' smearing of 0.4 eV, with which the phonons were calculated, can hide a weak charge-density wave. For the sums over the Fermi surface, the phonons and their coupling were interpolated onto a much denser mesh.", "The resistivity that is given without an axis is the inverse of the conductivity's mean over directions, the mean free path is a mean too, and the plasma energy a root mean square.", "In our tests on 20 superconductors, λ in r²SCAN was typically 1.5 times the value inferred from experiment."], "caution": "Some of these results are doubtful; see the notes after them.", "values": {"resistivity_300K_microohm_cm": 26, "resistivity_by_axis_300K_microohm_cm": {"a": 24, "c": 32}, "resistivity_rise_300K_percent_per_K": 0.4, "resistivity_77K_microohm_cm": 3.3, "resistivity_of_8nm_wire_along_best_of_three_axes_300K_microohm_cm": 29, "current_weighted_mean_free_path_300K_nm": 2.8, "drude_lifetime_300K_fs": 3.5, "electronic_thermal_conductivity_by_wiedemann_franz_300K_W_per_m_K": 28, "plasma_energy_eV": 7.3, "plasma_energy_by_axis_eV": {"a": 7.8, "c": 6.2}, "root_mean_square_fermi_speed_1e6_m_per_s": 0.76, "states_of_both_spins_at_fermi_level_per_eV_per_atom": 0.38, "electron_phonon_coupling_lambda": 0.98, "transport_electron_phonon_coupling": 1.34, "phonon_energy_below_which_half_of_the_transport_coupling_lies_meV": 21, "phonon_energy_below_which_half_of_the_resistivity_at_77K_lies_meV": 16}, "structure": {"origin_choice": 2, "cell": {"a": 4.407, "c": 8.779}, "sites": [["Hf", "4a", 0, 0.75, 0.125], ["Ti", "4b", 0, 0.25, 0.375], ["N", "8e", 0, 0.25, 0.1267]], "relaxed_in": "r²SCAN", "starting_structure": "a calculated one from the Alexandria database"}, "ground_state": {"method": "r²SCAN", "program": "dft", "energy_above_hull_meV_per_atom": 39, "magnetic_order": "none"}, "notes_on_the_results": {"notes": ["In μΩ cm, the resistivity is 1207 times the transport coupling, λ_tr, over the square of the plasma energy in eV, times 0.90 for how fully 300 K excites the phonons, and times 0.97 for the rest: the current favours the states that scatter least, and the bands change within kT of the Fermi level. The rise with temperature and the value at 77 K are by Ziman's formula, which at 77 K lay 10 to 80% above the full Boltzmann equation in our tests.", "The mean free path is so short that a real crystal's resistivity would begin to saturate, below the value given. The wire is a square one along a, the best of three directions at right angles, whose walls scatter every electron diffusely. Wires in other directions may differ: in our two tests on cubic metals, they gave up to 7% more in NiAl, and about twice as much in ReO₃.", "The mean free path isn't scaled to the converged plasma energy, and its convergence with the mesh for the Fermi surface wasn't checked. With an eighth of the points on the mesh for the Fermi surface, the resistivity comes out 3% lower, and changes by up to 4% along single directions, and the wire's differs by 3%. The full mesh's density of states is within 3% of the converged one. The phonons' own mesh wasn't refined. At q = (0.5, 0, 0.5) in the reciprocal axes of the cell that is given, where a distortion would double the primitive cell, the phonons are merely interpolated, so an instability there could be missed. Correcting the interpolated phonons on a finer mesh of k-points moves λ by an estimated 17%, so it is rougher than usual."]}, "run_times": {"this_property": ["r²SCAN single point, 2 runs (8 atoms): 6 s (5×5×5 k-mesh) and 11 s (1,024 k-points) on 4 vCPUs (Intel Xeon).", "r²SCAN relaxation (8 atoms, 432 k-points, 4 steps): 12 s on 4 vCPUs (Intel Xeon).", "r²SCAN DFPT electron–phonon coupling with its ground state, Boltzmann resistivity and Eliashberg equations (8 atoms, 432 k-points, 16-point q-mesh, 8,192-point fine k- and q-mesh): 52 min on 60 vCPUs (Intel Xeon).", "Together these used 52 vCPU-hours."]}}